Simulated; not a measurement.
{"formula": "Rb10SrSn12", "space_group": "I-43m", "property": "lattice thermal conductivity", "of": {"temperature_K": 300}, "method": {"name": "the phonons' Boltzmann equation with three-phonon, four-phonon and isotope scattering, and wave-like tunnelling between branches, on forces from r²SCAN", "program": "The DFT code, phono3py 4.13 and FourPhonon 1.3, with our own scripts for the force constants", "known_error": "In our test of r²SCAN near 300 K on 7 crystals with such strongly damped phonons, it was typically a factor of 1.4 from the measured value, and mostly too low."}, "notes": ["The crystal is taken as perfectly ordered, and any mixing of its elements on one kind of site, as in a solid solution, would usually lower the conductivity, and greatly if their masses differ widely.", "The conductivity is a mean over directions, for the perfect lattice as it is at 0 K, whether or not that survives to this temperature.", "The force constants were fitted to the forces in 48 randomly displaced supercells, with Born charges found by perturbation theory with r²SCAN.", "The strongest bonds set the cubic forces' share, which says little of a loosely held atom.", "The carriers' medians are weighted by the heat that each mode carries, and that of the free path needn't be the product of the other two. These medians follow whichever modes still carry the heat, so more scattering can raise them.", "Branches are counted from the lowest at each wavevector.", "The phonons' mesh has 343 wavevectors, and a listed mode's share of the heat is that of all its equivalent wavevectors together. The modes nearest Γ also stand for the longer waves that the mesh misses, so their shares, and those of the lowest frequencies, depend on the mesh.", "Tunnelling between branches is in the conductivity, and is left out of the shares of the heat and of the medians.", "An element's sites are numbered in the order in which the structure lists them.", "Wavevectors q are in the reciprocal axes of the conventional cell.", "The values leave out spin–orbit coupling.", "The remaining notes are on the crystal's structure and ground state.", "The gap in r²SCAN is typically 20 to 30% too narrow, by our tests."], "caution": "Some of these results are doubtful; see the notes after them.", "structure": {"cell": {"a": 12.454}, "sites": [["Rb", "8c", 0.2032, 0.2032, 0.2032], ["Rb", "12d", 0.25, 0.5, 0], ["Sr", "2a", 0, 0, 0], ["Sn", "24g", 0.0835, 0.0835, 0.744]], "relaxed_in": "r²SCAN", "starting_structure": "a guess, made by putting other elements into another crystal's structure, and relaxing or resizing it with learned potentials"}, "values": {"conductivity_W_per_m_K": 0.43, "isotopically_pure_conductivity_W_per_m_K": 0.44, "conductivity_in_100_nm_grains_W_per_m_K": 0.34, "frequency_below_which_heat_is_carried_in_100_nm_grains_cm-1": {"50%": 18, "90%": 52}, "percent_of_heat_by_the_lowest_three_branches_in_100_nm_grains": 69, "lattice_thermal_diffusivity_mm2_per_s": 0.44, "isochoric_heat_capacity_MJ_per_m3_K": 0.97, "heat_carriers": {"median_free_path_nm": 30, "median_speed_km_per_s": 1.3, "median_lifetime_ps": 21, "percent_of_heat_capacity_that_carries_half_the_heat": 0.33}, "frequency_below_which_heat_is_carried_cm-1": {"50%": 15, "90%": 42}, "percent_of_heat_by_frequency_cm-1": {"0 to 10": 21, "10 to 20": 47, "20 to 30": 14, "30 to 40": 8, "40 to 50": 3, "50 to 60": 3, "60 to 70": 2, "over 70": 3}, "percent_of_heat_by_branch": {"1": 25, "2": 23, "3": 29, "4": 4, "5": 3, "6": 1, "7 to 69": 15}, "modes_that_carry_the_most_heat": [{"branch": 3, "at": "q = (1/7, 1/7, 0)", "equivalent_wavevectors": 12, "frequency_cm-1": 15, "speed_km_per_s": 2.6, "lifetime_ps": 30, "percent_of_heat": 17.7}, {"branch": 1, "at": "q = (1/7, 1/7, 0)", "equivalent_wavevectors": 12, "frequency_cm-1": 7, "speed_km_per_s": 1.2, "lifetime_ps": 85, "percent_of_heat": 11.2}, {"branch": 2, "at": "q = (1/7, 1/7, 0)", "equivalent_wavevectors": 12, "frequency_cm-1": 9, "speed_km_per_s": 1.6, "lifetime_ps": 41, "percent_of_heat": 9.5}, {"branch": 3, "at": "q = (2/7, 1/7, 1/7)", "equivalent_wavevectors": 24, "frequency_cm-1": 25, "speed_km_per_s": 2.2, "lifetime_ps": 11, "percent_of_heat": 6.7}, {"branch": 2, "at": "q = (2/7, 1/7, 1/7)", "equivalent_wavevectors": 24, "frequency_cm-1": 14, "speed_km_per_s": 1.4, "lifetime_ps": 22, "percent_of_heat": 5.3}, {"branch": 1, "at": "q = (2/7, 1/7, 1/7)", "equivalent_wavevectors": 24, "frequency_cm-1": 13, "speed_km_per_s": 1.3, "lifetime_ps": 23, "percent_of_heat": 5.0}, {"branch": 3, "at": "q = (2/7, 0, 0)", "equivalent_wavevectors": 6, "frequency_cm-1": 19, "speed_km_per_s": 2.3, "lifetime_ps": 17, "percent_of_heat": 3.2}, {"branch": 1, "at": "q = (3/7, 2/7, 1/7)", "equivalent_wavevectors": 48, "frequency_cm-1": 18, "speed_km_per_s": 1.1, "lifetime_ps": 9.7, "percent_of_heat": 2.4}], "heat_capacity_weighted_anharmonic_linewidth_percent_of_frequency": 4.5, "cubic_forces_at_classical_thermal_displacements_percent_of_harmonic": 24, "four_phonon_percent_of_heat_carrying_phonons_scattering": 7, "tunnelling_percent_of_conductivity": 27}, "ground_state": {"method": "r²SCAN", "program": "dft", "energy_above_hull_meV_per_atom": 0, "magnetic_order": "none"}, "notes_on_the_results": {"notes": ["The conductivity would be 6% higher without four-phonon scattering, and unchanged in the relaxation-time approximation.", "Our own correction for the longest sound waves, which phono3py's mesh samples poorly, gives 15% of the conductivity.", "The grains' walls are taken to scatter every phonon. The conductivity in grains includes 0.12 W/(m K) of tunnelling, which was calculated again with the walls' scattering added to the modes' widths.", "Tunnelling isn't calculated again for the mean values without four-phonon scattering and with one isotope of each element, but is held at 0.12 W/(m K).", "By the fitted force constants, the lowest optical mode at Γ is 30 cm⁻¹, with 91% of its kinetic energy on Rb (91% on Rb2); and the lowest mode of the waves that double the cell, at H, is 16 cm⁻¹, with 69% of its kinetic energy on Sn and 31% on Rb (21% on Rb2 and 11% on Rb1). Under 40 cm⁻¹ the fit can be off by tens of cm⁻¹, and can hide a weak instability. A mode can be low because its atoms are heavy, so these shares needn't show which atom is held most loosely.", "At 300 K its phonons are strongly damped. Heat then also shifts their frequencies, which is left out, and can change the value by a third or more.", "A separate calculation of its harmonic spectrum, by frozen waves, found no imaginary mode at its own wavevectors."]}, "run_times": {"this_property": ["Drawing of randomly displaced supercells: 2 s on 4 vCPUs (AMD EPYC).", "r²SCAN single point, 52 runs: from 8 s (69 atoms, 2 k-points) to 4.3 min (69 atoms, 12 k-points) on 16 vCPUs, summing to 41 min.", "r²SCAN DFPT permittivity and Born charges with their ground state (23 atoms, 3×3×3 k-mesh, further k-points of its own for the field's response): 2.0 min on 16 vCPUs (Intel Xeon).", "phono3py and FourPhonon, phonon Boltzmann transport with three-phonon scattering and randomly sampled four-phonon processes, after a fit of force constants to given forces (23 atoms, 343 three-phonon q-points): 1.8 min on 16 vCPUs (AMD EPYC).", "Together these used 12 vCPU-hours."]}}